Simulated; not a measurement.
{"formula": "Sr2Pd6P", "space_group": "C2/m", "property": "optical response and colour of a metal", "method": {"name": "r²SCAN", "program": "dft", "known_error": "In our tests on 21 metals, its reflectance near 633 nm missed the measured one by 4 percentage points in the median, but by 19 to 28 in copper, TiN and AuAl₂, and in an earlier test by 38 in VN."}, "notes": ["The spectrum is that of independent particles, without local fields or spin–orbit coupling. The free electrons' damping isn't calculated, but taken as 0.1 eV. The transitions between bands are smeared by 0.1 eV, and their lifetimes, which would smooth peaks and dips, are left out.", "A reflectance is a flat surface's at normal incidence, and the colour is that of its mirror reflection in daylight. They and ε are means over polarisations. The film is free-standing and has that mean ε, and the sunlight is AM1.5G. The sphere is far smaller than the wavelength, and a value for a range is a mean over photon energy.", "The lowest plasmon is taken as the first energy at which ε₁ rises through zero with an ε₂ under 2, or under 5 if that zero is sharp."], "values": {"unscreened_plasma_energy_of_free_electrons_eV": 3.68, "least_unscreened_plasma_energy_over_polarisations_eV": 3.13, "polarisation_of_plasmon_and_onset": "in the direction in which the crystal conducts best", "lowest_plasmon_eV": null, "interband_onset_eV": null, "reflectance_percent": {"450 nm": 46, "550 nm": 47, "633 nm": 50, "650 nm": 49}, "permittivity_at_633_nm": {"ε1": -0.93, "ε2": 15}, "interband_ε2": {"0.5 eV": 66, "0.75 eV": 33, "1 eV": 24, "1.25 eV": 20, "1.5 eV": 17, "2 eV": 14, "3 eV": 11, "5 eV": 5.4}, "plasmonic_quality_−ε1/ε2_at_633_nm": 0.06, "colour_CIELAB": {"L*": 74, "a*": 3, "b*": 2, "C*": 4}, "sunlight_absorbed_by_an_opaque_piece_percent": 46, "daylight_through_a_10_nm_film_percent": 35, "width_of_hyperbolic_range_eV": 0.0, "absorption_of_a_small_sphere_in_water_um2_per_um3": {"400 to 700 nm": 20, "700 to 1350 nm": 7.4}, "mean_interband_ε2_from_800_to_2500_nm": 28}, "structure": {"cell": {"a": 10.163, "b": 5.791, "c": 5.899, "beta": 106.37}, "sites": [["Sr", "4i", 0.3674, 0, 0.1822], ["Pd", "4i", 0.1161, 0, 0.7028], ["Pd", "8j", 0.1392, 0.249, 0.3001], ["P", "2a", 0, 0, 0]], "relaxed_in": "r²SCAN", "starting_structure": "a calculated one from the Alexandria database"}, "ground_state": {"method": "r²SCAN", "program": "dft", "energy_above_hull_meV_per_atom": 79, "magnetic_order": "none"}, "notes_on_the_results": {"notes": ["The free electrons' plasma energy is 3.68 eV (4.6 at 50° from c, 3.2 at 33° from a and 3.1 along b). The plasmon is given for light polarised in the direction in which the crystal conducts best. That polarisation's ε₁ first rises through zero at 5.96 eV, but with an ε₂ of 4.1 that is too damped to count as a plasmon. With such a loss a zero counts only if its width is under a fifth of its energy, and this one's width is 3.53 eV. That polarisation has no plasmon up to 24 eV.", "For light polarised in the direction in which the crystal conducts best, the ε₂ of the transitions between bands is already over 1 at 0.3 eV, the lowest energy that is looked at, so no onset is given.", "At 633 nm, by axis, ε is −6.8 + 16i at 35° from c, 0.50 + 15i at 18° from a and 3.5 + 12i along b. Depending on the polarisation, the reflectance runs from 42 to 57%, a contrast of 16 points by the unrounded values.", "The absorption of a small sphere of it in water has no strong, clear peak between 0.5 and 5 eV, but rises to 71 μm² per μm³ by 5 eV. The sphere's plasmon needs ε₁ near −3.5 and a small ε₂.", "From 3.93 eV to 6.23 eV, ε₁ is negative for one polarisation and positive for another, and that is the widest of several such stretches. But to count as hyperbolic it has to be larger in size than ε₂ in both, and no such range is 0.05 eV wide. Within that stretch it comes nearest at 5.12 eV, where ε is −0.82 + 5.2i at 29° from c and 0.93 + 5.9i at 13° from a."]}, "run_times": {"this_property": ["r²SCAN single point with independent-particle optics (9 atoms, 384 k-points, 157 bands, k·p interpolation between the k-points): 5.8 min on 4 vCPUs (Intel Xeon)."]}}